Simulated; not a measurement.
{"material": "amorphous SiO₂/largely crystalline HfO₂ with an oxide layer of 75% Nb and 25% Ga", "family": "dipole layers between amorphous silica and largely crystalline hafnia", "design": {"dopant": "Ga", "codopant": "Nb", "share": 75}, "added_cations_1e14_per_cm2": {"Ga": 1.81, "Nb": 5.44}, "method": "Learned potentials made this structure. NEP89 quenched the two films, and PET-MAD relaxed them, and then, with every mass set to 25 u, melted the middle of the stack at 5000 K, held it at 3200 K for 4.5 ps, cooled it to 1400 K in 9 ps and then to 100 K, and relaxed it. r²SCAN at 500 eV (PAW, Γ point, dipole correction) then relaxed it for up to 12 steps, towards 0.12 eV/Å. Atoms tagged 0 stayed where the potentials put them, and those tagged 2 moved as one body. The undoped stacks' and crystalline oxides' values were calculated beforehand in the DFT code, with the same PAW files. A threshold shift is the vacuum step of a blank, which is the same stack with a layer of HfO₂, less this stack's.", "check_against_measurements": "This method missed its check: for six elements, differences between mean shifts were 0.32 V off, where 0.25 was allowed and predicting no change gives 0.44. That supports a large change's direction, and not its size. The other quantities are unchecked. No measured shift was compared for Ga. No measured shift was compared for Nb.", "limits": "There is no silicon channel, gate metal or fixed charge, and the layer was put at the interface by hand. The potentials have no explicit long-range electrostatics. PET-MAD's energies favour large dipoles more than r²SCAN's do, so it probably exaggerates differences between layers. The slab's free faces can set its gap. The melt's height is fixed by an assumed volume for each oxide, which the added thickness mostly repeats.", "note": "This is one small glass. Its step scatters from glass to glass by 0.6 to 1.2 V, depending on the layer, so only the mean of many is a prediction. A state's shares are as the DFT code divides it among the atoms, and another division would give other shares.", "zero_of_the_shifts": "The blank only adds HfO₂ to HfO₂, which should shift nothing, yet its vacuum step lies 0.26 ± 0.05 V from that of the stack with no layer, for an unknown cause. So the zero of these shifts is unsure by about that much, and those from the blank were mostly more negative than the measured ones. This layer's mean shift is negative from the blank and positive from the stack with no layer, so the calculation doesn't show which way it moves a threshold.", "threshold_shift_of_all_cells_V": {"mean": -0.053, "standard_error": 0.064, "cells": 125, "mean_from_the_stack_with_no_layer": 0.201}, "r2SCAN": {"vacuum_step_hafnia_less_silica_eV": -1.735, "slab_gap_eV": 3.648, "highest_filled_state_shares": {"Si": 0.0, "O": 0.96, "Hf": 0.01, "Ga": 0.0, "Nb": 0.02}, "lowest_empty_state_shares": {"Si": 0.0, "O": 0.3, "Hf": 0.11, "Ga": 0.0, "Nb": 0.58}, "threshold_shift_V": 0.343, "largest_force_left_eV_per_angstrom": 0.142, "dopants": {"Ga": {"effective_coordination_number": 4.38, "oxygen_bond_angstrom": 1.89, "share_of_its_oxygens_on_Si": 0.0, "share_of_its_oxygens_on_Hf": 0.89}, "Nb": {"effective_coordination_number": 5.06, "oxygen_bond_angstrom": 1.956, "share_of_its_oxygens_on_Si": 0.08, "share_of_its_oxygens_on_Hf": 0.77}}, "Si_O_Si_bridges": 47, "oxygens_on_one_Si": 2, "O_O_bonds": 0}, "structure_from_the_learned_potentials": {"cell_angstrom": [10.5, 10.5, 30.0], "elements": "Si O O O O O O O O O Si Si O Si O O O O O Si O O Si Si Si O O Si O O O O O Si Si Si Si O O O Si O Si O O Si O Si O O O O O O O Si Si O O Si O Si Si O O Si O O O O O Si Hf Hf O Hf Hf O O O Hf O Hf O O O O O O O O O O O Hf Hf O O O O O O O O O O O Hf O O O Hf O Hf Hf O Hf O O Hf O Hf Hf O O Hf O O Hf O O Hf Hf O Hf O O O Hf O Hf O O Hf O O O O O O Ga Nb O Nb O O O Nb Nb Nb Nb O O O O O O O Ga O", "tags": "01001000000011111010000110011010001111010101011010101011001001100001111011121212221222222221112211222112122112121211121212221112211121211112122111111111111111111111111111", "positions_angstrom": [[1.001, 0.464, 6.492], [0.807, 9.108, 10.139], [0.733, 9.462, 5.866], [10.414, 1.648, 6.151], [2.899, 8.536, 11.857], [9.079, 9.995, 8.83], [3.467, 5.588, 7.705], [7.79, 6.24, 5.504], [2.524, 7.428, 5.879], [0.857, 7.606, 7.817], [3.625, 1.691, 6.956], [9.263, 5.832, 6.087], [8.489, 1.851, 13.049], [4.204, 9.457, 11.791], [6.046, 1.904, 12.597], [7.283, 4.138, 12.347], [7.352, 6.689, 11.868], [1.061, 4.887, 8.054], [0.526, 2.184, 13.021], [0.24, 6.236, 8.447], [2.949, 3.075, 7.443], [9.174, 3.035, 8.184], [0.988, 7.881, 6.215], [8.049, 5.279, 11.516], [2.517, 3.68, 11.298], [4.939, 6.402, 5.556], [7.831, 2.153, 6.126], [0.813, 1.277, 11.73], [0.25, 6.297, 10.032], [4.55, 7.909, 7.636], [4.798, 1.826, 10.355], [6.599, 3.22, 8.184], [0.977, 0.293, 8.098], [2.572, 4.368, 8.317], [7.427, 2.551, 12.074], [0.061, 10.337, 9.364], [0.438, 5.994, 11.608], [7.467, 9.034, 10.682], [10.41, 6.859, 5.495], [1.598, 4.88, 11.914], [3.802, 6.824, 6.671], [7.762, 2.38, 10.473], [9.294, 2.764, 6.56], [8.032, 4.843, 9.925], [5.089, 1.95, 6.288], [6.474, 7.863, 11.226], [2.987, 4.239, 9.859], [7.906, 3.385, 9.161], [1.129, 10.301, 12.366], [3.947, 0.714, 8.19], [3.956, 0.434, 12.5], [9.305, 6.053, 7.711], [10.302, 0.978, 10.497], [6.349, 5.993, 7.666], [1.899, 2.211, 10.955], [4.586, 1.871, 11.962], [7.565, 9.588, 9.16], [6.233, 4.165, 5.729], [0.657, 7.476, 12.254], [6.339, 5.727, 6.06], [6.504, 0.295, 8.934], [4.971, 0.542, 9.391], [1.322, 8.841, 11.664], [2.498, 0.951, 6.044], [7.126, 8.416, 8.141], [6.422, 2.822, 6.597], [9.533, 4.225, 5.835], [9.556, 5.345, 12.101], [5.682, 7.198, 9.967], [3.743, 3.232, 12.293], [4.502, 9.748, 10.228], [5.906, 7.376, 8.371], [2.155, 3.535, 16.788], [8.546, 3.102, 20.439], [8.792, 6.915, 18.382], [8.78, 7.076, 24.077], [5.292, 8.12, 20.305], [1.777, 8.33, 22.492], [5.163, 6.65, 18.637], [1.78, 0.356, 22.687], [3.529, 9.742, 22.976], [5.279, 8.33, 22.494], [8.764, 3.215, 17.13], [0.033, 5.926, 24.5], [3.529, 3.119, 24.447], [8.78, 5.604, 22.691], [0.03, 8.366, 24.449], [5.278, 3.08, 22.491], [7.026, 3.118, 24.446], [7.029, 8.369, 24.452], [3.531, 0.679, 24.501], [2.935, 0.414, 17.402], [3.546, 1.863, 20.894], [2.798, 3.035, 18.546], [3.53, 4.491, 22.976], [0.03, 9.741, 22.979], [3.453, 7.012, 20.263], [7.018, 6.983, 20.138], [0.03, 3.118, 24.445], [7.029, 0.679, 24.505], [1.78, 3.081, 22.491], [6.914, 4.188, 20.921], [0.026, 9.481, 20.78], [3.53, 5.928, 24.503], [3.738, 4.346, 20.789], [8.779, 8.33, 22.494], [5.282, 0.355, 22.687], [7.054, 0.402, 18.862], [10.283, 8.324, 16.22], [5.278, 5.605, 22.688], [10.459, 3.975, 20.739], [7.029, 9.741, 22.981], [7.032, 2.099, 17.499], [1.781, 7.076, 24.074], [5.296, 2.871, 20.433], [1.543, 2.092, 15.45], [5.3, 8.857, 16.709], [8.779, 0.354, 22.692], [1.796, 5.178, 19.561], [5.28, 1.826, 24.074], [7.004, 1.682, 20.458], [8.779, 1.827, 24.076], [5.279, 7.076, 24.077], [7.028, 5.93, 24.501], [3.72, 9.564, 20.859], [3.223, 0.472, 19.478], [6.959, 9.474, 20.808], [0.03, 0.679, 24.501], [1.781, 1.828, 24.074], [0.258, 4.102, 17.424], [9.135, 1.743, 19.031], [1.606, 7.9, 20.37], [7.028, 4.492, 22.976], [3.106, 5.289, 17.172], [0.031, 4.492, 22.975], [4.001, 2.623, 16.126], [8.711, 9.671, 18.928], [8.614, 4.43, 18.902], [8.655, 8.169, 20.298], [1.782, 5.606, 22.684], [10.383, 5.573, 18.93], [3.526, 8.37, 24.446], [8.779, 3.08, 22.492], [1.907, 3.19, 20.395], [7.325, 4.728, 16.816], [5.46, 9.398, 18.649], [7.329, 9.908, 16.774], [6.576, 7.297, 16.643], [1.048, 7.203, 18.235], [5.46, 8.551, 12.307], [10.351, 0.282, 19.326], [1.546, 8.73, 17.123], [3.398, 8.204, 16.83], [3.702, 5.388, 18.948], [4.712, 10.299, 15.425], [0.312, 10.262, 17.578], [10.325, 6.88, 20.559], [9.779, 1.863, 14.443], [7.072, 6.117, 17.999], [3.003, 0.659, 15.615], [9.219, 9.891, 16.352], [9.413, 1.414, 16.409], [9.243, 3.479, 15.138], [5.271, 4.097, 18.667], [2.058, 9.274, 19.011], [1.32, 1.308, 19.835], [5.029, 1.399, 18.855], [1.88, 9.74, 15.312], [5.287, 2.664, 17.393], [9.406, 10.377, 14.57]]}, "structure_after_r2SCAN": {"cell_angstrom": [10.5, 10.5, 30.0], "elements": "Si O O O O O O O O O Si Si O Si O O O O O Si O O Si Si Si O O Si O O O O O Si Si Si Si O O O Si O Si O O Si O Si O O O O O O O Si Si O O Si O Si Si O O Si O O O O O Si Hf Hf O Hf Hf O O O Hf O Hf O O O O O O O O O O O Hf Hf O O O O O O O O O O O Hf O O O Hf O Hf Hf O Hf O O Hf O Hf Hf O O Hf O O Hf O O Hf Hf O Hf O O O Hf O Hf O O Hf O O O O O O Ga Nb O Nb O O O Nb Nb Nb Nb O O O O O O O Ga O", "tags": "01001000000011111010000110011010001111010101011010101011001001100001111011121212221222222221112211222112122112121211121212221112211121211112122111111111111111111111111111", "positions_angstrom": [[1.001, 0.464, 6.492], [0.83, 9.181, 10.172], [0.733, 9.462, 5.866], [10.414, 1.648, 6.151], [2.889, 8.636, 11.915], [9.079, 9.995, 8.83], [3.467, 5.588, 7.705], [7.79, 6.24, 5.504], [2.524, 7.428, 5.879], [0.857, 7.606, 7.817], [3.625, 1.691, 6.956], [9.263, 5.832, 6.087], [8.372, 1.332, 12.819], [4.236, 9.489, 11.802], [6.015, 2.016, 12.606], [7.582, 3.982, 12.44], [7.268, 6.575, 11.892], [1.061, 4.887, 8.054], [0.2, 2.225, 13.016], [0.24, 6.236, 8.447], [2.949, 3.075, 7.443], [9.174, 3.035, 8.184], [0.988, 7.881, 6.215], [8.108, 5.225, 11.568], [2.506, 3.763, 11.323], [4.939, 6.402, 5.556], [7.831, 2.153, 6.126], [0.69, 1.38, 11.757], [0.277, 6.349, 10.03], [4.55, 7.909, 7.636], [4.776, 1.838, 10.352], [6.599, 3.22, 8.184], [0.977, 0.293, 8.098], [2.572, 4.368, 8.317], [7.471, 2.417, 12.036], [0.055, 10.368, 9.364], [0.472, 6.098, 11.612], [7.483, 8.97, 10.668], [10.41, 6.859, 5.495], [1.654, 5.009, 11.934], [3.802, 6.824, 6.671], [7.722, 2.337, 10.42], [9.294, 2.764, 6.56], [8.062, 4.811, 9.971], [5.089, 1.95, 6.288], [6.479, 7.811, 11.227], [2.98, 4.243, 9.86], [7.906, 3.385, 9.161], [1.085, 10.406, 12.416], [3.947, 0.714, 8.19], [3.982, 0.47, 12.499], [9.305, 6.053, 7.711], [10.285, 1.03, 10.461], [6.349, 5.993, 7.666], [1.803, 2.327, 11.061], [4.574, 1.921, 11.958], [7.565, 9.588, 9.16], [6.233, 4.165, 5.729], [0.657, 7.572, 12.27], [6.339, 5.727, 6.06], [6.504, 0.295, 8.934], [4.97, 0.551, 9.393], [1.317, 8.943, 11.704], [2.498, 0.951, 6.044], [7.126, 8.416, 8.141], [6.422, 2.822, 6.597], [9.533, 4.225, 5.835], [9.602, 5.462, 12.122], [5.671, 7.182, 9.961], [3.736, 3.284, 12.288], [4.516, 9.757, 10.235], [5.906, 7.376, 8.371], [1.599, 2.886, 16.673], [8.024, 2.536, 20.29], [8.304, 6.35, 18.226], [8.258, 6.481, 23.931], [4.787, 7.563, 20.146], [1.254, 7.736, 22.346], [4.678, 6.059, 18.501], [1.257, -0.239, 22.541], [3.007, 9.148, 22.83], [4.756, 7.736, 22.348], [8.228, 2.635, 16.973], [-0.49, 5.332, 24.354], [3.006, 2.525, 24.301], [8.257, 5.009, 22.545], [-0.493, 7.771, 24.303], [4.755, 2.485, 22.345], [6.503, 2.524, 24.301], [6.506, 7.774, 24.306], [3.008, 0.085, 24.355], [2.479, -0.321, 17.208], [3.009, 1.288, 20.75], [2.134, 2.176, 18.369], [3.007, 3.896, 22.83], [-0.493, 9.146, 22.833], [2.926, 6.444, 20.106], [6.518, 6.402, 19.994], [-0.493, 2.523, 24.299], [6.506, 0.084, 24.36], [1.257, 2.486, 22.345], [6.378, 3.595, 20.769], [-0.51, 8.872, 20.636], [3.008, 5.334, 24.357], [3.21, 3.759, 20.625], [8.256, 7.736, 22.348], [4.759, -0.24, 22.541], [6.564, -0.172, 18.716], [9.876, 7.774, 16.07], [4.756, 5.01, 22.542], [9.933, 3.388, 20.602], [6.506, 9.146, 22.835], [6.496, 1.489, 17.343], [1.258, 6.481, 23.928], [4.769, 2.252, 20.297], [0.995, 1.429, 15.327], [4.875, 8.249, 16.535], [8.256, -0.24, 22.546], [1.29, 4.521, 19.368], [4.757, 1.231, 23.928], [6.485, 1.096, 20.307], [8.257, 1.232, 23.93], [4.756, 6.481, 23.931], [6.505, 5.335, 24.355], [3.246, 9.018, 20.685], [2.646, -0.076, 19.309], [6.452, 8.881, 20.672], [-0.493, 0.084, 24.355], [1.258, 1.233, 23.928], [-0.274, 3.505, 17.296], [8.601, 1.158, 18.896], [1.069, 7.328, 20.223], [6.505, 3.897, 22.83], [2.622, 4.592, 17.075], [-0.492, 3.897, 22.829], [3.458, 1.957, 15.996], [8.206, 9.091, 18.782], [8.086, 3.876, 18.759], [8.148, 7.576, 20.153], [1.26, 5.011, 22.538], [9.884, 5.004, 18.765], [3.003, 7.775, 24.3], [8.256, 2.486, 22.346], [1.359, 2.582, 20.251], [6.759, 4.116, 16.697], [5.055, 8.784, 18.464], [6.9, 9.298, 16.532], [6.11, 6.682, 16.484], [0.583, 6.634, 18.129], [5.466, 8.536, 12.293], [9.815, -0.314, 19.167], [1.128, 8.182, 16.983], [2.955, 7.59, 16.723], [3.202, 4.83, 18.836], [4.248, 9.647, 15.208], [-0.156, 9.715, 17.417], [9.815, 6.269, 20.421], [9.522, 1.368, 14.356], [6.588, 5.531, 17.869], [2.578, 0.028, 15.416], [8.794, 9.344, 16.152], [8.895, 0.845, 16.281], [8.772, 2.918, 15.026], [4.678, 3.454, 18.535], [1.528, 8.714, 18.895], [0.734, 0.68, 19.812], [4.499, 0.783, 18.711], [1.454, 9.12, 15.129], [4.755, 2.05, 17.255], [9.16, 9.881, 14.4]]}, "run_times": ["melt and quench of 2 cells with the learned potential PET-MAD, 64 runs (170 atoms): 2,083 to 6,668 s each on 4 vCPUs (AMD EPYC, Intel Xeon).", "r²SCAN relaxation, 128 runs (170 atoms): 102 to 1,479 s each on 16 vCPUs (AMD EPYC, Intel Xeon).", "HSE06 single point, 4 runs (170 atoms): 487 to 857 s each on 16 vCPUs (AMD EPYC, Intel Xeon)."]}